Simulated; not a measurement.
{"formula": "ScCo2", "space_group": "P6_3/mmc", "property": "relaxed structure and formation energy", "method": {"name": "r²SCAN", "program": "dft", "known_error": "On magnetic metals in our tests, it missed measured formation enthalpies by 0.08 eV per atom and volumes by 2% on average. Its competing phases and elements may have used any of our builds. Put on one zero, their energies agreed within 0.13 meV per atom in nine of ten, but about one magnetic run in fifty ended in another state."}, "notes": ["A learned potential took the relaxation's first steps, and DFT finished it. No distortion of lower symmetry was looked for, except any that an order of spins or orbitals brings, so the crystal may be unstable against one.", "The hull is built from a list of measured and predicted phases of these elements, in the same method. Most of those were relaxed by a learned potential and then loosely by DFT, which in a few left the potential's cell as it was.", "In our tests the cohesive energies of 22 transition metals missed by 0.4 eV per atom on average, and a compound carries its elements' errors in proportion.", "The states at the Fermi level are averaged over about 0.1 eV.", "A label such as Co1 counts that element's sites, in the structure's order.", "The formation energy is relative to hcp Sc (ferromagnetic in r²SCAN, unlike the real metal; the moments lower that metal by about 40 meV per Sc atom) and ferromagnetic fcc Co (lower in r²SCAN than its usual form).", "r²SCAN puts the magnetic metals Cr, Fe and Co too low in energy beside many of their compounds, so one that has been made can seem unstable, most of all where that element is among its competing phases. In our tests, the formation energies of CoSb, Co₂P, Zr₂Co, HfCo₂, FeGe, FeSi and Cr₃Si lay about 0.1 to 0.2 eV per atom above measured ones, but those of Pt's alloys with Cr or Fe (CrPt₃, FePt, FePt₃ and Fe₃Pt) lay about as far below.", "r²SCAN can give a metal moments that are too large, or that the real one lacks, and can choose the wrong order."], "values": {"formation_energy_eV_per_atom": -0.27, "energy_above_hull_meV_per_atom": 0, "cohesive_energy_eV_per_atom": 4.76, "band_gap_eV": 0.0, "states_at_fermi_level_per_eV_per_atom": 0.83, "unenhanced_sommerfeld_coefficient_mJ_per_K2_per_mol_of_atoms": 1.97, "density_g_per_cm3": 6.55, "volume_Å3_per_atom": 13.75, "magnetic_order": "ferromagnetic", "kind_of_order_is_decided_in_this_method": true, "net_moment_μB_per_formula_unit": 2.44, "dimensions_of_bonding": 3, "is_polar": false, "nearest_neighbours_Å": {"Co–Co": 2.41, "Sc–Co": 2.85}, "neighbours": {"Sc": "12 Co (3 at 2.85, 6 at 2.86 and 3 at 2.90 Å) and 4 Sc (3 at 2.98 and 1 at 3.03 Å)", "Co1": "6 Co at 2.47 Å and 6 Sc at 2.85 Å [icosahedron]", "Co2": "6 Co (2 at 2.41, 2 at 2.43 and 2 at 2.47 Å) and 6 Sc (4 at 2.86 and 2 at 2.90 Å) [icosahedron]"}, "lowest_mixture_of_other_formulas": [{"formula": "ScCo3", "space_group": "R-3m", "share_of_atoms": 0.667, "formation_energy_eV_per_atom": -0.191, "structure_is_by_analogy": true}, {"formula": "ScCo", "space_group": "Pm-3m", "share_of_atoms": 0.333, "formation_energy_eV_per_atom": -0.295, "structure_is_from": "the Materials Project"}], "energy_above_that_mixture_meV_per_atom": -45}, "measured": ["Measured on Co2Sc (MgCu2 type, Fd-3m): Sommerfeld coefficient 8.13 mJ/(K²·mol of atoms).", "Measured on Co2Sc (MgCu2 type, Fd-3m): band gap 0 eV (a metal, no gap).", "Measured on ScCo2 (Fd-3m): formation enthalpy -97.5 kJ/mol (give or take 0.022, by direct synthesis calorimetry).", "Measured on ScCo2 (Fd-3m): formation enthalpy -97.5 kJ/mol, or -0.337 eV per atom (give or take 0.022, by direct synthesis calorimetry).", "Measured on ScCo2 (Fd-3m): volume 13.63 Å³/atom (diffraction)."], "structure": {"cell": {"a": 4.847, "c": 8.111}, "sites": [["Sc", "4f", "1/3", "2/3", 0.0634], ["Co", "2a", 0, 0, 0], ["Co", "6h", 0.8326, 0.6652, 0.25]], "relaxed_in": "r²SCAN", "before_relaxation": {"source": "a calculated one from the Open Quantum Materials Database", "space_group": "P6_3/mmc", "cell": {"a": 4.829, "c": 7.987}, "sites": [["Sc", "4f", "1/3", "2/3", 0.0648], ["Co", "2a", 0, 0, 0], ["Co", "6h", 0.8307, 0.6614, 0.25]]}}, "notes_on_the_results": {"notes": ["Another structure of this formula, a measured one (COD 1524430) in space group Fd-3m, lies 5 meV per atom below the crystal, which counts as a tie, and has nearly the same volume.", "The relaxed crystal is itself among the listed phases, one built by analogy with a form of ScFe₂."]}, "run_times": {"relaxation_and_ground_state": ["The learned potential PET-OMat, first guess at the structure, which DFT may not use (12 atoms): 11 s on 4 vCPUs (AMD EPYC).", "r²SCAN single point, 2 runs (12 atoms, spin-polarised): 22 s (75 k-points) and 47 s (320 k-points, light settings) on 4 vCPUs (Intel Xeon).", "r²SCAN relaxation, 5 runs (spin-polarised): from 22 s (12 atoms, 320 k-points, 6 steps) to 98 s (24 atoms, 128 k-points, 6 steps) on 16 vCPUs (Intel Xeon), summing to 5.5 min.", "r²SCAN single point, 4 runs (12 atoms, 320 k-points, light settings): from 13 s to 43 s (spin-polarised) on 4 vCPUs (Intel Xeon), summing to 1.7 min.", "r²SCAN single point, 11 runs (spin-polarised): from 12 s (12 atoms, 600 k-points) to 3.8 min (24 atoms, 160 k-points, light settings) on 16 vCPUs, summing to 11 min.", "r²SCAN single point with band energies (12 atoms, 600 k-points, bands at 128 k-points, spin-polarised): 32 s on 16 vCPUs (Intel Xeon).", "Together these used 4.8 vCPU-hours."]}}